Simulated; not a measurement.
{"formula": "CsCuCl2F", "space_group": "Fmmm", "property": "effective masses", "method": {"name": "r²SCAN+rVV10 without spin–orbit coupling or phonons, as the bare bands' conductivity masses, averaged over each edge's carriers at 300 K", "program": "The DFT code and BoltzTraP2 26.3.1", "known_error": "We have no test on magnets, whose masses depend strongly on the functional."}, "notes": ["A carrier's mass is the harmonic mean over directions.", "The distance to the next band is the least at one k-point, among the states within 0.1 eV of the edge.", "The moments are held in their order, which a real crystal may have lost at 300 K. Another order, even of nearly the same energy, can halve or double a heavy mass.", "Values are capped at 50 mₑ. A heavier mass is only rough, and the interpolation's noise can make it far too light.", "The remaining notes are on the crystal's structure and ground state.", "Without a U, the gap in r²SCAN+rVV10 of a compound with moments on an open d shell can be several times too narrow.", "r²SCAN+rVV10 can choose the wrong magnetic order, or give one to a crystal that really has none."], "caution": "Some of these results are doubtful; see the notes after them.", "structure": {"cell": {"a": 9.414, "b": 9.903, "c": 9.973}, "sites": [["Cs", "8f", 0.25, 0.25, 0.25], ["Cu", "4a", 0, 0, 0], ["Cu", "4b", 0, 0, 0.5], ["Cl", "8g", 0.2467, 0, 0], ["Cl", "8h", 0, 0.2228, 0], ["F", "8i", 0, 0, 0.3167]], "relaxed_in": "r²SCAN+rVV10", "starting_structure": "a calculated one, made by putting other elements into a structure from the Materials Project or the Crystallography Open Database and relaxing it with the learned potential PET-OMat"}, "values": {"electron_mass_mₑ": 0.86, "electron_masses_by_direction_mₑ": {"along a": 0.29, "along b": 17, "along c": "over 50"}, "electron_density_of_states_mass_mₑ": 3.3, "effective_density_of_conduction_states_at_300_K_per_cm3": 1.5e+20, "distance_to_the_next_conduction_band_of_its_spin_eV": 0.39, "hole_mass_mₑ": 0.9, "hole_masses_by_direction_mₑ": {"along a": 0.41, "along b": 1.2, "along c": 9.2}, "hole_density_of_states_mass_mₑ": 1.5, "effective_density_of_valence_states_at_300_K_per_cm3": 4.4e+19, "distance_to_the_next_valence_band_of_its_spin_eV": 0.37}, "ground_state": {"method": "r²SCAN+rVV10", "program": "dft", "energy_above_hull_meV_per_atom": 51, "magnetic_order": "antiferromagnetic"}, "notes_on_the_results": {"notes": ["Electrons: 0.29 mₑ along a, 16.9 along b and 58 along c, with a harmonic mean of 0.86. Their density-of-states mass, with all bands and valleys, is 3.32 mₑ. At the edge's own wavevector, the next band of its spin lies 0.66 eV higher. Among the states within 0.1 eV of the edge, that vertical distance falls to about 0.39 eV.", "The gap of these bands, 0.75 eV, is well under HSE06's, 2.63, but HSE06 can overstate the gaps of such compounds, so either may be the nearer.", "The magnetic cell is twice as large as the crystal's primitive cell. That folds the bands, so the next band can be the same one, brought from another wavevector.", "The remaining notes are on the crystal's structure and ground state.", "The crystal's relaxation began in space group I4/mmm with 10 atoms in the primitive cell, and didn't keep that symmetry."]}, "run_times": {"this_property": ["r²SCAN+rVV10 single point with band energies, 6 runs (20 atoms, 216 k-points, spin-polarised): from 47 s (bands at 26 k-points) to 2.5 min (bands at 320 k-points) on 16 vCPUs, summing to 8.9 min.", "BoltzTraP2, band interpolation and Boltzmann transport (20 atoms, 10 bands, 655 irreducible k-points): 11 s on 4 vCPUs (AMD EPYC).", "Together these used 2.4 vCPU-hours."]}}